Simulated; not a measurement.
{"formula": "CsHfON", "space_group": "Pca2_1", "property": "spin–orbit splittings at the band edges", "method": {"name": "r²SCAN with spin–orbit coupling", "program": "dft", "known_error": "In our tests on 11 semiconductors with no atom heavier than tellurium, r²SCAN's split-off energies were typically 5% under the measured ones (in Carrier and Wei, arXiv:cond-mat/0403409), while its gaps are usually too narrow, and its spin splittings have had only one test against measurement (Sakano et al., arXiv:1205.3005)."}, "notes": ["The bands, and so the gap, were made self-consistent with spin–orbit coupling, with no atom moved.", "Coordinates of k are in the reciprocal axes of the conventional cell.", "The remaining notes are on the crystal's structure and ground state.", "The gap in r²SCAN is typically 20 to 30% too narrow, by our tests."], "values": {"r²SCAN_gap_without_the_coupling_eV": 3.7, "r²SCAN_gap_with_the_coupling_eV": 3.6, "valence_top_at": "Γ", "conduction_bottom_at": "near k = (0.21, 0, 0)", "valence_spin_splitting_meV": 0, "valence_spin_splitting_coefficient_α_eV_Å": "under 0.05", "conduction_spin_splitting_meV": 210}, "structure": {"cell": {"a": 6.442, "b": 9.034, "c": 5.927}, "sites": [["Cs", "4a", 0.0487, 0.1377, 0], ["Hf", "4a", 0.0909, 0.5874, 0.0189], ["O", "4a", 0.0378, 0.7941, 0.9944], ["N", "4a", 0.1368, 0.5347, 0.3558]], "relaxed_in": "r²SCAN", "starting_structure": "a calculated one from the Open Quantum Materials Database"}, "ground_state": {"method": "r²SCAN", "program": "dft", "energy_above_hull_meV_per_atom": 19, "magnetic_order": "none"}, "notes_on_the_results": {"notes": ["Without the coupling, the conduction edge at Γ has three levels within 184 meV. With it, the second pair of levels there lies 47 meV higher than the first, and the third 250 meV higher. The closest fit to one threefold level has a split-off energy of 190 meV, with the reverse of the coupling's sign in p orbitals. That doesn't count as a value, since the fit misses one of the levels by 36 meV.", "Without the coupling, the valence edge isn't a threefold level that lies clear of the other bands, so it gets no split-off energy.", "Spins at the valence edge: the band's two branches lie within 1 meV of each other. Near Γ they have no splitting that is linear in k, or one with a coefficient under 0.05 eV Å.", "Spins at the conduction edge: the band's two branches lie 207 meV apart, with their spins along [0 1 0]. The edge is a valley away from the k-points at which time reversal makes them meet, so it has no linear coefficient."]}, "run_times": {"this_property": ["r²SCAN+SOC single point with band energies (16 atoms, 36 k-points, with a search for the band edges over many further k-points): 96 s on 16 vCPUs (AMD EPYC)."]}}